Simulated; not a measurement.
{"formula": "Gd2RuOsP2O2", "space_group": "P-4m2", "property": "electric field gradients and quadrupole couplings", "method": {"name": "r²SCAN", "program": "dft", "known_error": "These runs use the DFT code's usual PAW data, as the ground state did."}, "notes": ["The gradients are for atoms at rest. Vzz is the tensor's principal value of largest size. A coupling is the size of eQVzz/h, for the isotope's tabulated quadrupole moment Q (Stone, IAEA, INDC(NDS)-0833, 2021). A site's number counts its element's sites in the structure's order.", "Spin–orbit coupling is left out, which can move the gradients at and beside Gd and Os. In our tests it moved some heavy elements' by next to nothing, and Bi's in Bi₂Se₃ by over half.", "The gradient at Gd is less sure than the known error says: in our tests on three metals, Gd's was 0.4 to 1.6 times the measured one.", "We haven't compared a gradient at Os with measurement, so the known error doesn't cover it.", "The gradients are those of the magnetic state, whose order, uneven filling of the orbitals or slight distortion can give a site a gradient or an asymmetry that the structure's symmetry forbids. Where it makes a site's atoms differ, the largest is given. An NQR line leaves out the hyperfine field of that order, which would split it.", "The remaining notes are on the crystal's structure and ground state.", "r²SCAN can choose the wrong magnetic order in a metal."], "structure": {"cell": {"a": 3.986, "c": 8.051}, "sites": [["Gd", "2g", 0, 0.5, 0.3625], ["Ru", "1a", 0, 0, 0], ["Os", "1b", 0.5, 0.5, 0], ["P", "2g", 0, 0.5, 0.8516], ["O", "1c", 0.5, 0.5, 0.5], ["O", "1d", 0, 0, 0.5]], "relaxed_in": "r²SCAN", "starting_structure": "a calculated one from the Open Quantum Materials Database"}, "values": {"sites": {"Gd": {"Vzz_1e21_V_per_m2": 9.53, "asymmetry": 0.05, "isotope": "155Gd", "quadrupole_coupling_size_MHz": 293, "highest_NQR_line_MHz": 146}, "Ru": {"Vzz_1e21_V_per_m2": 6.65, "asymmetry": 0.0, "isotope": "101Ru", "quadrupole_coupling_size_MHz": 73.9, "highest_NQR_line_MHz": 22.2}, "Os": {"Vzz_1e21_V_per_m2": 22.9, "asymmetry": 0.0, "Vzz_axis": "along c", "isotope": "189Os", "quadrupole_coupling_size_MHz": 476, "highest_NQR_line_MHz": 238}, "P": {"Vzz_1e21_V_per_m2": -3.36, "asymmetry": 0.05}, "O1": {"Vzz_1e21_V_per_m2": 0.33, "asymmetry": 0.0, "isotope": "17O", "quadrupole_coupling_size_MHz": 0.207, "highest_NQR_line_MHz": 0.062}, "O2": {"Vzz_1e21_V_per_m2": 0.33, "asymmetry": 0.0, "isotope": "17O", "quadrupole_coupling_size_MHz": 0.203, "highest_NQR_line_MHz": 0.061}}}, "ground_state": {"method": "r²SCAN", "program": "dft", "energy_above_hull_meV_per_atom": 0, "magnetic_order": "antiferromagnetic"}, "notes_on_the_results": {"notes": ["By Löwdin's projections in the DFT code, Os's d orbitals hold 7.25 electrons, and dxy + dx²−y² − (dxz + dyz)/2 − dz² is −0.26, with z along the axis of Vzz. These counts move charge from anions to cations, so they compare only between sites with like neighbours, and to about 0.03 electron. A positive imbalance makes Vzz more positive, but uneven p orbitals, which aren't counted, often outweigh it.", "At Gd, Ru, P, O1 and O2, a coarser mesh of k-points may change the gradient by up to a quarter, or by 0.04 × 10²¹ V/m² where it is small."]}, "run_times": {"this_property": ["r²SCAN single point with electric field gradients (8 atoms, 3,072 k-points, spin-polarised): 10 min on 4 vCPUs (Intel Xeon).", "r²SCAN single point with electric field gradients on a coarser k-mesh as a check (8 atoms, 1,440 k-points, spin-polarised): 5.0 min on 4 vCPUs (Intel Xeon).", "r²SCAN single point (8 atoms, 648 k-points, spin-polarised): 46 s on 16 vCPUs (AMD EPYC).", "Together these used 73 vCPU-minutes."]}}